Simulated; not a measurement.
{"formula": "PbS", "space_group": "Cmcm", "property": "one free layer's structure and bands, and the energy to peel it off the crystal", "method": {"name": "r²SCAN+rVV10, with HSE06 for the gap that is marked so", "program": "dft", "known_error": "In our tests its exfoliation energies lay within the wide scatter of measurements for three crystals and 35% under the one measurement for a fourth, the gaps of 11 monolayers were on average a fifth narrower than tunnelling spectra give on a substrate (which itself narrows them), and the ionisation energies of three dichalcogenides were within 0.15 eV of the usual values on a substrate, so that with the narrow gaps their affinities came out 0.4 to 0.6 eV too large, while wide-gap BN's ionisation energy was 1.5 eV too small. Those tests were all without HSE06."}, "notes": ["The layer's other figures leave out spin–orbit coupling.", "The layer was relaxed with about 14 Å of vacuum between its images, keeping its symmetry, and wasn't tested for distortions or unstable vibrations. Its cell is converged to about 0.3% by its stress, with any steps made between relaxations in fixed cells.", "The space group and the ground state are the bulk crystal's, as are the sizes of the errors in the later notes, though their warnings about the method hold for the layer too.", "The remaining notes are on the crystal's structure and ground state.", "Without spin–orbit coupling, the gap in r²SCAN+rVV10 of a compound of Pb, Bi or Po can be far wider than the real one, as it is in PbTe and Bi₂Te₃.", "With spin–orbit coupling a gap in r²SCAN+rVV10 is usually too narrow, so it needn't be nearer the real one than the gap without."], "caution": "Some of these results are doubtful; see the notes after them.", "values": {"exfoliation_energy_meV_per_Å2": 28.9, "exfoliation_energy_meV_per_atom": 127, "layer_band_gap_eV": 2.08, "layer_gap_is_direct": true, "layer_valence_top_at": "a point 0.8 of the way from Γ to X", "layer_conduction_bottom_at": "a point 0.8 of the way from Γ to X", "layer_band_gap_hse06_eV": 2.36, "layer_band_gap_with_spin_orbit_eV": 1.62, "layer_ionisation_energy_eV": 4.61, "layer_electron_affinity_eV": 2.53, "layer_magnetic_order": "none", "layer_thickness_between_outermost_nuclei_Å": 2.87, "layer_strain_when_freed_percent": {"least": -1.6, "greatest": 1.6}, "layer_spacing_in_the_crystal_Å": 5.87, "shortest_contact_between_layers_Å": 3.67}, "structure": {"free_layer": {"layer_group_in_its_standard_setting": "p4/nmm", "cell": {"a": 4.193, "b": 4.193, "gamma": 90.0}, "columns": ["element", "x", "y", "height_Å"], "atoms": [["Pb", 0.5, 0.5, -1.436], ["Pb", 0.0, 0.0, 1.436], ["S", 0.0, 0.0, -1.22], ["S", 0.5, 0.5, 1.22]], "relaxed_in": "r²SCAN+rVV10"}, "bulk_crystal": {"cell": {"a": 4.13, "b": 11.734, "c": 4.258}, "sites": [["Pb", "4c", 0, 0.1276, 0.25], ["S", "4c", 0, 0.3562, 0.25]], "relaxed_in": "r²SCAN+rVV10", "starting_structure": "a calculated one from the Materials Project"}}, "ground_state": {"method": "r²SCAN+rVV10", "program": "dft", "energy_above_hull_meV_per_atom": 19, "magnetic_order": "none"}, "notes_on_the_results": {"notes": ["Where the edges lie is less sure than the gap, since other valleys may come close.", "In HSE06, by the DFT code, at the same positions and without spin–orbit coupling, the layer's gap is 2.36 eV, direct or nearly so. The crystal's gap in HSE06 is 1.61 eV.", "In the DFT code's r²SCAN+rVV10, the layer's gap is 1.62 eV with spin–orbit coupling and 2.08 eV without.", "The shortest contact between the crystal's layers is Pb–Pb, which may be partly a chemical bond, unlike those in the van der Waals crystals of our tests.", "The remaining notes are on the crystal's structure and ground state.", "The crystal lies 19 meV per atom above another structure of this formula, a measured one (COD 9013402) in space group Fm-3m."]}, "run_times": {"this_property": ["r²SCAN+rVV10 single point, 8 runs (4 atoms): from 5 s (32 k-points, cell with vacuum) to 13 s (180 k-points) on 4 vCPUs (AMD EPYC), summing to 63 s.", "r²SCAN+rVV10 relaxation in a fixed cell, 4 runs (4 atoms, 36 k-points, cell with vacuum): from 19 s (2 steps) to 29 s (5 steps) on 4 vCPUs (AMD EPYC), summing to 96 s.", "r²SCAN+rVV10 single point with band energies, 12 runs (4 atoms, cell with vacuum): from 5 s (32 k-points, bands at 10 k-points) to 13 s (32 k-points, bands at 43 k-points) on 4 vCPUs (AMD EPYC), summing to 95 s.", "HSE06 single point with band energies, 2 runs (4 atoms): 28 s (36 k-points, bands at 5 k-points) and 98 s (300 k-points, bands at 9 k-points) on 16 vCPUs.", "r²SCAN+rVV10+SOC single point with band energies (4 atoms, 32 k-points, bands at 15 k-points, cell with vacuum): 28 s on 4 vCPUs (AMD EPYC).", "r²SCAN+rVV10+SOC single point with band energies (4 atoms, 32 k-points, with a search for the band edges, cell with vacuum): 33 s on 16 vCPUs (AMD EPYC).", "Together these used 61 vCPU-minutes."]}}